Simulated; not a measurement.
{"subject": "Diffusion of one Ru adatom at a B step (with a triangular microfacet), with Sb in every third site of its edge, of Ru(0001)", "series": ["Ru adatoms at a B step (with a triangular microfacet) of Ru(0001), with a solute in its edge, in which the solute changes"], "substrate": "The cell has Ru₁₀₇Sb and one adatom, in 8.07 × 19.12 Å at 90°, and is 24.6 Å high. It was cut from the hcp crystal (a = 2.691 Å in PBEsol, and r²SCAN+rVV10's c/a of 1.577), with close-packed rows along x, and its lowest 54 atoms are held. The slab is the vicinal (1 0 -1 8) face, whose straight steps have no kinks and lie only four or five rows apart. The added element's arrangement is a chosen model, and wasn't compared with others, such as mixed, clustered or misfitted ones. The clean slab was relaxed in each semilocal method, also from one random shake, which found nothing lower by over 0.02 eV. No other reconstruction was tried, whatever the real face does.", "method": {"PBEsol": "Plane-wave PAW in the DFT code, with a cutoff of 420 eV (the middle of a smooth one), 4 × 2 k-points shifted off Γ, Gaussian smearing of 0.15 eV extrapolated to zero, and a dipole correction. Spin is collinear, with a free moment. Each site and saddle is converged to 0.03 eV/Å on DFT's own forces, and each saddle's DFT curvature along its path is negative or nearly zero, unless a doubt says otherwise. Forces had an SCF tolerance of 1e-6 eV an atom, which is looser than the default. Each energy had the default, and the program's search for lower electronic states. In a magnetic slab that search keeps the order of the slab's moments.", "r²SCAN+rVV10": "Converged in the same way at its own lattice constant (+0.2%), with a cutoff of 450 eV. Its points began at PBEsol's, and it had no search of its own for other sites or paths.", "RPBE": "Converged in the same way at its own lattice constant (+1.6%), with a cutoff of 420 eV. Its points began at PBEsol's, and it had no search of its own for other sites or paths.", "search": "The learned potential PET-MAD-S v1.6.0 and then PET-OMAD-S v1.0.0, corrected to this case's 65 PBEsol points, proposed the structures. From 31 unlike places it found 13 sites and traced 9 paths between sites, and 4 exchanges with one surface atom, of which DFT followed the lowest if it came within about 0.6 eV of the hops. Every energy here is DFT's, but which sites a saddle joins, and the stability of each point in other directions, rest on that corrected potential.", "left_out": "The energies have no zero-point or thermal part, and no spin–orbit coupling. The cell is neutral, and the surface has no defects but those named."}, "known_errors": ["Against 5 measured barriers along steps, r²SCAN+rVV10's median error is 35% (0.27 eV), and against 10 measured Ehrlich–Schwoebel barriers it is 0.15 eV (120% of their mean size), with 0.68 eV the worst. PBEsol's are 39% and 136%, and RPBE's 30% and 98%. Always guessing the median measured value would err by 18% and 0.05 eV (44%), so both miss our marks. It was noticed afterwards that one measured descent probably counts from a trap at the step's brink. Counted so, r²SCAN+rVV10's median error falls to 0.10 eV (85%), which still misses. Real steps have kinks, at which descent can be easier. On flat faces, mostly of metals, r²SCAN+rVV10's barriers have a median error of 26% against 87 measurements, which misses our mark of 20%.", "Against 26 measured adsorption energies of metal atoms, nearly all on metals, r²SCAN+rVV10's median error is 26% (0.53 eV; always guessing the measured median gives 15%), and it binds too strongly in 21. That misses our mark of 10%.", "A harder search from other starts, begun on another potential, was made for 7 random cases of this sort (1 slower one had not ended, and may do worse). It changed none of 27 barriers by over 0.03 eV, and 1 more had a value in only one of the searches. Rearranged structures are only met by chance, and it met one over 0.1 eV below the usual search's lowest in none of those cases.", "In 4 random cases at steps, one more layer with a finer k-mesh and more vacuum changed barriers by a mean of 0.02 eV (4% of their mean size) and at most 0.05 eV, and adsorption energies by a mean of 0.01 eV (1% or less of their mean size) and at most 0.01 eV. It changed one case's Ehrlich–Schwoebel barriers by more, from +0.09 to -0.06 eV by a hop, and from -0.07 to -0.16 by exchange. Wider terraces weren't tried. "], "meanings": "An adsorption energy is from the clean slab and the free atom, and is negative where the atom binds. The terrace's hop runs along the step, between the first and second rows behind the edge's own. A barrier for descending counts from the lowest site at the brink, or from the terrace's if the brink has none. An Ehrlich–Schwoebel barrier is the descent's saddle less that of the terrace's hop. In an exchange the adatom takes the place of an atom of the edge, and pushes it out to the step's foot. Exchange on the terrace and along the foot isn't covered, though on some (100) faces it is the terrace's easier move.", "doubts": ["Some of these results are doubtful; see the notes after them."], "energies_eV": {"barrier for hopping along the step's foot": {"PBEsol": 1.002, "r²SCAN+rVV10": 0.934, "RPBE": 0.806}, "barrier for descending by a hop": {"PBEsol": 0.887, "r²SCAN+rVV10": 0.742, "RPBE": 0.69}, "barrier for descending by exchange": {"PBEsol": 0.564, "r²SCAN+rVV10": 0.568, "RPBE": 0.559}, "energy at the step's foot, from the terrace": {"PBEsol": -0.611, "r²SCAN+rVV10": -0.63, "RPBE": -0.406}, "adsorption energy at the step's foot": {"PBEsol": -6.799, "r²SCAN+rVV10": -5.798, "RPBE": -5.135}, "adsorption energy in the rearranged structure": {"PBEsol": -7.546}}, "agreement_between_methods": ["The barrier for hopping along the step's foot spans 0.196 eV among these 3 methods, or 21% of their mean size.", "The adsorption energy at the step's foot spans 1.664 eV among these 3 methods, or 28% of their mean size.", "Of descent by a hop and descent by exchange, descent by exchange is lower in PBEsol, r²SCAN+rVV10 and RPBE.", "They agree on the sign of each energy that more than one of them gives."], "sites_and_saddles_in_PBEsol": {"terrace site": {"nearest_neighbours_A": "1 Ru at 2.35, 2 Ru at 2.36", "distance_beyond_the_edge's_row_A": -3.74, "height_over_the_edge's_row_A": 1.68, "most_displaced_atom_of_the_slab": "Ru, by 0.18 Å", "adatom's_Bader_charge_e": -0.05, "adatom's_Hirshfeld_moment_muB": 0.0, "change_in_the_work_function_eV": -0.26, "atoms_around_the_adatom_A": "Ru 0.00 0.00 0.00; Ru 0.00 2.01 -1.22; Ru -1.45 -0.52 -1.79; Ru 1.45 -0.52 -1.79; Ru -2.65 1.77 -1.30; Ru 2.65 1.77 -1.30; Ru 0.00 -2.73 -2.34; Ru 0.00 0.78 -3.65"}, "saddle on the terrace": {"nearest_neighbours_A": "1 Ru at 2.29, 1 Ru at 2.30, 1 Ru at 2.68", "distance_beyond_the_edge's_row_A": -3.28, "height_over_the_edge's_row_A": 1.76, "most_displaced_atom_of_the_slab": "Ru, by 0.24 Å", "adatom's_Bader_charge_e": -0.05, "adatom's_Hirshfeld_moment_muB": 0.5, "cell's_moment_muB": 0.64, "change_in_the_work_function_eV": -0.27, "adatom's_rough_share_of_the_motion_along_the_path": 0.91, "atoms_around_the_adatom_A": "Ru 0.00 0.00 0.00; Ru -0.55 -1.01 -1.99; Ru 1.00 1.51 -1.42; Ru -1.78 1.43 -1.40; Ru 2.24 -0.87 -1.96; Ru -0.49 3.64 -0.98; Ru -3.17 -0.86 -1.99; Ru 0.90 0.37 -3.80; Ru 0.90 -3.14 -2.53; Ru 3.66 1.36 -1.50"}, "site at the brink": {"energy_over_the_terrace_site_eV": 0.497, "nearest_neighbours_A": "1 Ru at 2.33, 1 Ru at 2.38, 1 Ru at 2.40", "distance_beyond_the_edge's_row_A": -1.49, "height_over_the_edge's_row_A": 1.73, "most_displaced_atom_of_the_slab": "Ru, by 0.20 Å", "adatom's_Bader_charge_e": -0.06, "adatom's_Hirshfeld_moment_muB": 0.0, "change_in_the_work_function_eV": -0.26, "atoms_around_the_adatom_A": "Ru 0.00 0.00 0.00; Ru -1.34 -0.46 -1.85; Ru 1.52 -0.43 -1.78; Ru 0.18 1.96 -1.37; Ru -2.39 1.83 -1.34; Ru 0.16 -2.63 -2.36; Sb 2.96 1.94 -1.07; Ru 0.16 0.86 -3.68"}, "saddle of the descent by a hop": {"energy_over_the_terrace_site_eV": 1.384, "nearest_neighbours_A": "2 Ru at 2.27", "distance_beyond_the_edge's_row_A": 0.93, "height_over_the_edge's_row_A": 1.57, "most_displaced_atom_of_the_slab": "Ru, by 0.12 Å", "adatom's_Bader_charge_e": -0.02, "adatom's_Hirshfeld_moment_muB": 0.78, "cell's_moment_muB": 0.89, "change_in_the_work_function_eV": -0.27, "adatom's_rough_share_of_the_motion_along_the_path": 0.98, "atoms_around_the_adatom_A": "Ru 0.00 0.00 0.00; Ru 1.38 -0.55 -1.71; Ru -1.38 -0.55 -1.71; Ru 0.00 -2.72 -2.21; Ru 0.00 0.79 -3.48; Sb 4.04 -0.51 -1.45"}, "saddle of the descent by exchange": {"energy_over_the_terrace_site_eV": 1.061, "nearest_neighbours_A": "1 Ru at 2.30, 1 Ru at 2.36, 1 Ru at 2.43", "distance_beyond_the_edge's_row_A": -0.68, "height_over_the_edge's_row_A": 1.08, "most_displaced_atom_of_the_slab": "Ru, by 1.33 Å, with its neighbours 1 Ru at 2.30, 1 Ru at 2.39, 1 Ru at 2.54, 1 Ru at 2.67 Å", "adatom's_Bader_charge_e": -0.04, "adatom's_Hirshfeld_moment_muB": 0.0, "change_in_the_work_function_eV": -0.09, "adatom's_rough_share_of_the_motion_along_the_path": 0.53, "atoms_around_the_adatom_A": "Ru 0.00 0.00 0.00; Ru 0.45 2.17 -0.60; Ru -1.32 -1.38 -1.39; Ru 1.52 -1.28 -1.38; Sb -2.64 1.01 -0.60; Ru 2.69 1.01 -0.92; Ru 0.09 -0.04 -3.21; Ru -1.22 2.27 -2.68; Ru 1.45 2.26 -2.77; Ru 0.09 -3.56 -1.92; Ru -2.58 -0.04 -3.25"}, "site at the step's foot": {"energy_over_the_terrace_site_eV": -0.611, "nearest_neighbours_A": "2 Ru at 2.45, 1 Ru at 2.48, 2 Ru at 2.70", "distance_beyond_the_edge's_row_A": 2.44, "height_over_the_edge's_row_A": -0.18, "most_displaced_atom_of_the_slab": "Ru, by 0.10 Å", "adatom's_Bader_charge_e": -0.06, "adatom's_Hirshfeld_moment_muB": 0.0, "change_in_the_work_function_eV": -0.06, "atoms_around_the_adatom_A": "Ru 0.00 0.00 0.00; Ru -1.39 1.18 -1.64; Ru 1.39 1.18 -1.64; Ru 0.00 -1.14 -2.20; Ru -1.26 -2.36 -0.37; Ru 1.26 -2.36 -0.37; Ru 2.71 -1.07 -2.19; Ru -2.71 -1.07 -2.19; Ru 0.00 3.49 -1.20; Ru 0.00 0.90 -3.89"}, "saddle along the step's foot": {"energy_over_the_terrace_site_eV": 0.39, "nearest_neighbours_A": "1 Ru at 2.39, 1 Sb at 2.56, 1 Ru at 2.57, 1 Ru at 2.67, 1 Ru at 2.75", "distance_beyond_the_edge's_row_A": 1.49, "height_over_the_edge's_row_A": -0.05, "most_displaced_atom_of_the_slab": "Sb, by 1.33 Å, with its neighbours 1 Ru at 2.56, 1 Ru at 2.61, 1 Ru at 2.67, 1 Ru at 2.99 Å", "adatom's_Bader_charge_e": -0.13, "adatom's_Hirshfeld_moment_muB": 0.0, "change_in_the_work_function_eV": -0.03, "adatom's_rough_share_of_the_motion_along_the_path": 0.65, "atoms_around_the_adatom_A": "Ru 0.00 0.00 0.00; Ru 1.08 -0.12 -2.13; Sb -0.37 -2.34 0.96; Ru -1.58 -0.11 -2.02; Ru -0.29 2.11 -1.61; Ru 2.36 -1.38 -0.31; Ru -2.94 -1.45 -0.28; Ru -0.28 -2.41 -2.63; Ru 2.42 2.13 -1.62; Ru 1.14 -3.70 -0.77; Ru -2.97 2.13 -1.62; Ru -1.72 -3.73 -0.78"}, "rearranged structure": {"energy_over_the_terrace_site_eV": -1.358, "nearest_neighbours_A": "1 Ru at 2.51, 1 Ru at 2.58, 1 Ru at 2.59, 1 Ru at 2.62, 1 Ru at 2.65, 1 Ru at 2.67, 1 Ru at 2.73, 1 Sb at 2.77", "distance_beyond_the_edge's_row_A": -0.02, "height_over_the_edge's_row_A": 0.01, "most_displaced_atom_of_the_slab": "Sb, by 2.66 Å, with its neighbours 1 Ru at 2.70, 2 Ru at 2.74, 2 Ru at 2.77 Å", "adatom's_Bader_charge_e": -0.09, "adatom's_Hirshfeld_moment_muB": 0.0, "change_in_the_work_function_eV": 0.03, "atoms_around_the_adatom_A": "Ru 0.00 0.00 0.00; Ru 0.01 -0.94 -2.32; Ru 1.36 -2.13 -0.50; Ru -1.34 -2.16 -0.52; Ru -1.34 1.36 -1.79; Ru 1.36 1.32 -1.85; Ru -2.67 0.00 -0.04; Ru 2.73 0.00 0.00; Sb 1.37 2.32 0.66; Ru -2.67 -0.96 -2.33; Ru 2.71 -0.94 -2.32; Ru -0.01 3.62 -1.33; Ru 0.01 1.05 -4.06"}}, "clean_surface": {"work_function_eV": {"PBEsol": 4.82, "r²SCAN+rVV10": 4.8, "RPBE": 4.53}, "largest_Hirshfeld_moment_of_an_atom_muB": {"PBEsol": 0.0, "r²SCAN+rVV10": 0.92, "RPBE": 0.0}}, "free_atom": {"moment_muB": {"PBEsol": 4.0, "r²SCAN+rVV10": 4.0, "RPBE": 4.0}}, "notes_on_the_results": {"doubts": ["The search met a structure in which the atom has gone beneath the surface, or displaced or reacted with its atoms, and which is 0.75 eV lower in PBEsol. So any barriers are those of a metastable adatom, and the barrier to that structure, which wasn't calculated, may be lower.", "In PBEsol a path between sites leads down into a rearranged structure, on the corrected potential. It wasn't counted as a hop, so the atom may well sink or react before it hops, and no rates are given.", "For the saddle on the terrace, the program warned in r²SCAN+rVV10 that a lower magnetic order may exist.", "For the terrace site, site at the brink, saddle of the descent by exchange, site at the step's foot and saddle along the step's foot, the program warned in r²SCAN+rVV10 that it couldn't confirm the electronic state as the lowest.", "The methods give the adatom unlike spins at its lowest site, with 0.0 μB in PBEsol, 1.7 μB in r²SCAN+rVV10 and 0.0 μB in RPBE.", "The clean slab is magnetic in r²SCAN+rVV10 (up to 0.92 μB on an atom), but not in PBEsol and RPBE. That magnetism may be an error of the functional, which its values then carry."]}, "run_times": ["r²SCAN+rVV10 relaxation of a bulk metal in the DFT code (2 atoms): 12 s on 8 vCPUs (AMD EPYC).", "r²SCAN+rVV10 relaxation of a clean slab (108 atoms): 7,256 s on 16 vCPUs (AMD EPYC).", "PBEsol relaxation of a bulk metal in the DFT code (2 atoms): 8 s on 8 vCPUs (AMD EPYC).", "PBEsol relaxation of a clean slab, 2 runs (108 atoms): 250 to 765 s each on 16 vCPUs (AMD EPYC).", "search for sites and paths on the learned potential PET-MAD-S v1.6.0 (109 atoms): 1,092 s on 8 vCPUs (AMD EPYC).", "PBEsol single points that steer the search in the DFT code, 13 runs (109 atoms): 190 to 1,235 s each on 16 vCPUs (AMD EPYC, Intel Xeon).", "search for sites and paths on the learned potential PET-OMAD-S v1.0.0, corrected to the DFT points so far, 6 runs (109 atoms): 280 to 722 s each on 8 vCPUs (AMD EPYC, Intel Xeon).", "PBEsol points that settle a minimum, and its search for lower states, in the DFT code, 4 runs (109 atoms): 827 to 1,143 s each on 16 vCPUs (AMD EPYC, Intel Xeon).", "PBEsol points that settle a saddle, and its search for lower states, in the DFT code, 7 runs (109 atoms): 872 to 4,779 s each on 16 vCPUs (AMD EPYC, Intel Xeon).", "PBEsol single point of a clean slab, with the search for lower states, in the DFT code (108 atoms): 481 s on 16 vCPUs (AMD EPYC).", "PBEsol states of a free atom in the DFT code (1 atoms): 14 s on 8 vCPUs (AMD EPYC).", "PBEsol single points for the adatom's vibrations in the DFT code, 6 runs (109 atoms): 403 to 3,519 s each on 16 vCPUs (AMD EPYC, Intel Xeon).", "r²SCAN+rVV10 single point of a clean slab, with the search for lower states, in the DFT code (108 atoms): 10,484 s on 16 vCPUs (Intel Xeon).", "r²SCAN+rVV10 states of a free atom in the DFT code (1 atoms): 40 s on 8 vCPUs (AMD EPYC).", "r²SCAN+rVV10 points that settle a minimum, and its search for lower states, in the DFT code, 3 runs (109 atoms): 1,931 to 6,919 s each on 32 vCPUs (AMD EPYC, Intel Xeon).", "r²SCAN+rVV10 points that settle a saddle, and its search for lower states, in the DFT code, 5 runs (109 atoms): 2,239 to 8,764 s each on 32 vCPUs (AMD EPYC, Intel Xeon).", "RPBE relaxation of a bulk metal in the DFT code (2 atoms): 8 s on 8 vCPUs (AMD EPYC).", "RPBE relaxation of a clean slab, 2 runs (108 atoms): 292 to 823 s each on 16 vCPUs (AMD EPYC).", "RPBE single point of a clean slab, with the search for lower states, in the DFT code (108 atoms): 604 s on 16 vCPUs (AMD EPYC).", "RPBE states of a free atom in the DFT code (1 atoms): 16 s on 8 vCPUs (AMD EPYC).", "RPBE points that settle a minimum, and its search for lower states, in the DFT code, 3 runs (109 atoms): 588 to 2,544 s each on 16 vCPUs (AMD EPYC, Intel Xeon).", "RPBE points that settle a saddle, and its search for lower states, in the DFT code, 5 runs (109 atoms): 1,250 to 2,460 s each on 16 vCPUs (Intel Xeon)."]}